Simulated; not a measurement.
{"formula": "Cu2AgZn8", "space_group": "C2/m", "property": "electric field gradients and quadrupole couplings", "method": {"name": "r²SCAN", "program": "dft", "known_error": "In our tests on 74 crystals, 83 quadrupole couplings of various elements lay typically 10% from the measured ones, and within 25% four times in five, though small ones can be far off."}, "notes": ["The gradients are for atoms at rest. Vzz is the tensor's principal value of largest size. A coupling is the size of eQVzz/h, for the isotope's tabulated quadrupole moment Q (Stone, IAEA, INDC(NDS)-0833, 2021). A site's number counts its element's sites in the structure's order.", "At Ag, Zn1, Zn2, Zn3 and Zn4, a coarser mesh of k-points may change the gradient by up to a quarter, or by 0.04 × 10²¹ V/m² where it is small."], "caution": "Some of these results are doubtful; see the notes after them.", "structure": {"cell": {"a": 13.705, "b": 3.767, "c": 6.069, "beta": 106.49}, "sites": [["Cu", "4i", 0.2716, 0, 0.3589], ["Ag", "2a", 0, 0, 0], ["Zn", "4i", 0.0987, 0, 0.4653], ["Zn", "4i", 0.1851, 0, 0.9121], ["Zn", "4i", 0.3569, 0, 0.8008], ["Zn", "4i", 0.4508, 0, 0.2791]], "relaxed_in": "r²SCAN", "starting_structure": "a calculated one from the Alexandria database"}, "values": {"sites": {"Cu": {"Vzz_1e21_V_per_m2": -0.78, "asymmetry": 0.92, "Vzz_axis": "at 87° to its shortest bond (to Zn)", "isotope": "63Cu", "quadrupole_coupling_size_MHz": 4.14, "highest_NQR_line_MHz": 2.34}, "Ag": {"Vzz_1e21_V_per_m2": -1.3, "asymmetry": 0.11}, "Zn1": {"Vzz_1e21_V_per_m2": -0.32, "asymmetry": 0.29, "isotope": "67Zn", "quadrupole_coupling_size_MHz": 0.942, "highest_NQR_line_MHz": 0.278}, "Zn2": {"Vzz_1e21_V_per_m2": -0.74, "asymmetry": 0.16, "isotope": "67Zn", "quadrupole_coupling_size_MHz": 2.19, "highest_NQR_line_MHz": 0.653}, "Zn3": {"Vzz_1e21_V_per_m2": 1.25, "asymmetry": 0.02, "isotope": "67Zn", "quadrupole_coupling_size_MHz": 3.69, "highest_NQR_line_MHz": 1.11}, "Zn4": {"Vzz_1e21_V_per_m2": -0.89, "asymmetry": 0.28, "isotope": "67Zn", "quadrupole_coupling_size_MHz": 2.63, "highest_NQR_line_MHz": 0.777}}}, "ground_state": {"method": "r²SCAN", "program": "dft", "energy_above_hull_meV_per_atom": 45, "magnetic_order": "none"}, "notes_on_the_results": {"notes": ["At Cu, a coarser mesh of k-points changes the gradient by 14%.", "By Löwdin's projections, Cu's d orbitals hold 9.81 electrons, and dxy + dx²−y² − (dxz + dyz)/2 − dz² is 0.00, with z along the axis of Vzz. These counts move charge from anions to cations, so they compare only between sites with like neighbours, and to about 0.03 electron. A positive imbalance makes Vzz more positive, but uneven p orbitals, which aren't counted, often outweigh it.", "Where the asymmetry is near 1, Vzz's sign and axis say little."]}, "run_times": {"this_property": ["r²SCAN single point with electric field gradients, 2 runs (11 atoms): 18 s (640 k-points) and 31 s (1,344 k-points) on 16 vCPUs (AMD EPYC).", "r²SCAN single point (11 atoms, 640 k-points): 21 s on 16 vCPUs (AMD EPYC).", "Together these used 19 vCPU-minutes."]}}